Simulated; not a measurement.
{"formula": "MgHfZnSn", "space_group": "Pmmm", "property": "relaxed structure and formation energy", "method": {"name": "r²SCAN", "program": "dft", "known_error": "On alloys and other crystals with few anions or none in our tests, it missed measured formation enthalpies by 0.05 eV per atom and volumes by 1.5% on average. Its competing phases and elements may have used any of our builds. Put on one zero, their energies agreed within 0.13 meV per atom in nine of ten, but about one magnetic run in fifty ended in another state."}, "notes": ["A learned potential took the relaxation's first steps, and DFT finished it. No distortion of lower symmetry was looked for, except any that an order of spins or orbitals brings, so the crystal may be unstable against one.", "The values with spin–orbit coupling rest on a further run, with no atom moved. All the others leave it out.", "The hull is built from a list of measured and predicted phases of these elements, in the same method. Most of those were relaxed by a learned potential and then loosely by DFT, which in a few left the potential's cell as it was.", "In our tests the cohesive energies of 22 transition metals missed by 0.4 eV per atom on average, and a compound carries its elements' errors in proportion.", "The states at the Fermi level are averaged over about 0.1 eV.", "Our list of phases has no other structure of this formula, so none was compared.", "r²SCAN puts grey tin, the reference for Sn, about 0.1 eV per atom too far below white tin, the metal (against the real difference in Mehl et al., arXiv:2010.07168). So a metal's formation energy can be about 0.1 eV too high for each Sn atom, as our fit to measured intermetallics also finds, with a wide scatter. That changes its energy above the hull only where elemental Sn is a competing phase."], "values": {"formation_energy_eV_per_atom": -0.203, "energy_above_hull_meV_per_atom": 113, "cohesive_energy_eV_per_atom": 3.4, "band_gap_eV": 0.0, "states_at_fermi_level_per_eV_per_atom": 0.35, "unenhanced_sommerfeld_coefficient_mJ_per_K2_per_mol_of_atoms": 0.83, "density_g_per_cm3": 8.36, "volume_Å3_per_atom": 19.21, "magnetic_order": "none", "formation_energy_with_spin_orbit_eV_per_atom": -0.203, "band_gap_with_spin_orbit_eV": 0.0, "states_at_fermi_level_with_spin_orbit_per_eV_per_atom": 0.33, "dimensions_of_bonding": 3, "is_polar": false, "nearest_neighbours_Å": {"Hf–Sn": 2.98, "Mg–Zn": 2.98}, "neighbours": {"Mg": "4 Zn at 2.98 Å, 4 Sn at 3.00 Å and 4 Hf at 3.04 Å [cuboctahedron]", "Hf": "4 Sn at 2.98 Å, 4 Zn at 3.00 Å and 4 Mg at 3.04 Å", "Zn": "4 Mg at 2.98 Å, 4 Hf at 3.00 Å and 4 Sn at 3.04 Å [cuboctahedron]", "Sn": "4 Hf at 2.98 Å, 4 Mg at 3.00 Å and 4 Zn at 3.04 Å [cuboctahedron]"}, "lowest_mixture_of_other_formulas": [{"formula": "Hf10ZnSn7", "space_group": "P-31m", "share_of_atoms": 0.366, "formation_energy_eV_per_atom": -0.453, "structure_is_by_analogy": true}, {"formula": "Mg2Sn", "space_group": "Fm-3m", "share_of_atoms": 0.323, "formation_energy_eV_per_atom": -0.26, "structure_is_from": "the Materials Project"}, {"formula": "MgHfZn4", "space_group": "P6/mmm", "share_of_atoms": 0.21, "formation_energy_eV_per_atom": -0.239, "structure_is_by_analogy": true}, {"formula": "Hf5Zn39", "space_group": "C2/m", "share_of_atoms": 0.101, "formation_energy_eV_per_atom": -0.155, "structure_is_by_analogy": true}], "energy_above_that_mixture_meV_per_atom": 113}, "structure": {"cell": {"a": 4.153, "b": 4.274, "c": 4.33}, "sites": [["Mg", "1a", 0, 0, 0], ["Hf", "1g", 0, 0.5, 0.5], ["Zn", "1f", 0.5, 0.5, 0], ["Sn", "1d", 0.5, 0, 0.5]], "relaxed_in": "r²SCAN", "before_relaxation": {"source": "a calculated one from the Alexandria database", "space_group": "Pmmm", "cell": {"a": 4.177, "b": 4.312, "c": 4.359}, "sites": [["Mg", "1a", 0, 0, 0], ["Hf", "1g", 0, 0.5, 0.5], ["Zn", "1f", 0.5, 0.5, 0], ["Sn", "1d", 0.5, 0, 0.5]]}}, "notes_on_the_results": {"notes": ["The formation energy is relative to hcp Mg, hcp Hf, hcp Zn and grey Sn.", "No lower state came from starting with parallel or opposed spins."]}, "run_times": {"relaxation_and_ground_state": ["The learned potential PET-MAD, first guess at the structure, which DFT may not use (4 atoms): 12 s on 4 vCPUs (AMD EPYC).", "r²SCAN single point, 10 runs: from 6 s (4 atoms, 108 k-points, spin-polarised) to 24 s (8 atoms, 192 k-points, spin-polarised, light settings) on 4 vCPUs, summing to 2.3 min.", "r²SCAN relaxation (4 atoms, 490 k-points, 5 steps): 8 s on 4 vCPUs (AMD EPYC).", "r²SCAN relaxation (4 atoms, 2,662 k-points, 6 steps): 15 s on 16 vCPUs (AMD EPYC).", "r²SCAN single point with band energies (4 atoms, 588 k-points, bands at 462 k-points): 15 s on 4 vCPUs (Intel Xeon).", "r²SCAN single point with density of states (4 atoms, 2,000 k-points): 16 s on 4 vCPUs (AMD EPYC).", "r²SCAN+SOC single point with density of states (4 atoms, 2,000 k-points): 21 s on 16 vCPUs (AMD EPYC).", "Together these used 22 vCPU-minutes."]}}